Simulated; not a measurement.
{"formula": "MnFe2O4", "space_group": "Fd-3m", "property": "the elastic constants, and the bulk, shear and Young's moduli", "method": {"name": "small strains, starting from the crystal as relaxed in vdW-DF-cx", "program": "VASP 6.6.1", "run_in": "vdW-DF-cx", "as_run": ["VASP strained the relaxed crystal, in vdW-DF-cx."], "in_general": "The cell is strained slightly along each independent direction, its atoms are relaxed, and the elastic constants are read from the stresses, in the ground state's own method and magnetic order. The moduli are Hill's means for a dense polycrystal at 0 K. They say how a perfect crystal gives at first, and nothing of when it yields or breaks. Our DFT code, VASP or ABINIT gives the forces and stresses, and our own scripts fit the constants to them. Outside our DFT code they also relax the atoms, and they correct VASP's stress for its cutoff.", "caveats": ["The ground state's runs didn't search the filling of the open d or f shell, so a state of lower energy, perhaps with a gap, may have been missed.", "It is calculated as a normal spinel, with all the Mn on the tetrahedral sites. Real samples are partly inverted."]}, "notes": ["VASP strained the relaxed crystal, in vdW-DF-cx."], "structure": {"origin_choice": 2, "cell": {"a": 8.353}, "sites": [["Mn", "8a", 0.125, 0.125, 0.125], ["Fe", "16d", 0.5, 0.5, 0.5], ["O", "32e", 0.255, 0.255, 0.255]], "relaxed_in": "vdW-DF-cx", "starting_structure": "a measured one from the Crystallography Open Database"}, "values": {"bulk_modulus_in_GPa": 161, "shear_modulus_in_GPa": 48, "Young's_modulus_in_GPa": 131}, "notes_on_the_results": {"notes": ["Elastic constants in GPa (atoms relaxed under strains of about 2%): C₁₁ = 203, C₁₂ = 140, C₄₄ = 63.4.", "A polycrystal, by Hill's mean: bulk modulus 161 GPa, shear modulus 47.8 GPa, Young's modulus 131 GPa, Poisson's ratio 0.37."]}, "run_times": {"this_calculation": ["The learned potential PET-OMat, finite-difference Hessian to precondition DFT's relaxation, 3 runs (14 atoms): 10 to 11 s each on 4 vCPUs (Intel Xeon), summing to 31 s.", "VASP, vdW-DF-cx relaxation in a fixed cell for the elastic constants, 3 runs (14 atoms, 10×10×10 k-mesh, spin-polarised): from 10 min (3 steps) to 83 min (7 steps) on 16 vCPUs, summing to 2.8 h.", "Together these used 45 vCPU-hours."]}}